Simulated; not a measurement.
{"formula": "RbTlCaCl4", "space_group": "I4mm", "property": "effective masses", "method": {"name": "r²SCAN+rVV10 without spin–orbit coupling or phonons, as the bare bands' conductivity masses, averaged over each edge's carriers at 300 K", "program": "The DFT code and BoltzTraP2 26.3.1"}, "notes": ["A carrier's mass is the harmonic mean over directions.", "The distance to the next band is the least at one k-point, among the states within 0.1 eV of the edge.", "Spin–orbit coupling on its heavy atoms can change the masses markedly.", "Values are capped at 50 mₑ. A heavier mass is only rough, and the interpolation's noise can make it far too light.", "Coordinates of k are in the reciprocal axes of the conventional cell.", "The remaining notes are on the crystal's structure and ground state.", "Without spin–orbit coupling, the gap in r²SCAN+rVV10 of a halide of Tl or Pb is typically about 10% too narrow.", "With spin–orbit coupling a gap in r²SCAN+rVV10 is usually too narrow, so it needn't be nearer the real one than the gap without."], "caution": "Some of these results are doubtful; see the notes after them.", "structure": {"cell": {"a": 5.267, "c": 16.111}, "sites": [["Rb", "2a", 0, 0, 0], ["Tl", "2a", 0, 0, 0.2837], ["Ca", "2a", 0, 0, 0.6399], ["Cl", "2a", 0, 0, 0.47], ["Cl", "2a", 0, 0, 0.8057], ["Cl", "4b", 0, 0.5, 0.1379]], "relaxed_in": "r²SCAN+rVV10", "starting_structure": "a calculated one from the Alexandria database"}, "values": {"electron_mass_mₑ": 1.0, "electron_masses_by_direction_mₑ": {"in the ab plane": 0.69, "along c": "over 50"}, "electron_density_of_states_mass_mₑ": 3.6, "effective_density_of_conduction_states_at_300_K_per_cm3": 1.7e+20, "conduction_bottom_at": "zone-boundary point k = (0.5, 0, 0.5)", "distance_to_the_next_conduction_band_eV": 0.8, "hole_mass_mₑ": 3.3, "hole_masses_by_direction_mₑ": {"in the ab plane": 2.5, "along c": 12}, "hole_density_of_states_mass_mₑ": 6.9, "effective_density_of_valence_states_at_300_K_per_cm3": 4.6e+20, "valence_top_at": "near k = (0.5, 0, 0)", "distance_to_the_next_valence_band_eV": 0.15}, "ground_state": {"method": "r²SCAN+rVV10", "program": "dft", "energy_above_hull_meV_per_atom": 53, "magnetic_order": "none"}, "notes_on_the_results": {"notes": ["The conduction band comes within 0.02 eV of its bottom at a point near k = (0.5, 0, 0) too.", "Electrons, whose edge lies at the zone-boundary point k = (0.5, 0, 0.5): 0.69 mₑ in the ab plane and 980 along c, with a harmonic mean of 1.03. Their band comes within 0.02 eV of that edge at a point near k = (0.5, 0, 0), where the gap counts as direct. Their density-of-states mass, with all bands and valleys, is 3.61 mₑ. At the edge's own wavevector, the next band lies 0.90 eV higher. Among the states within 0.1 eV of the edge, that vertical distance falls to about 0.80 eV."], "on_the_method": {"known_error": "We have no test on bands as narrow as its holes', whose masses depend strongly on the functional, and whose real carriers often hop as small polarons."}}, "run_times": {"this_property": ["r²SCAN+rVV10 single point with band energies, 2 runs (7 atoms, 36 k-points): 8 s (bands at 1 k-point) and 12 s (bands at 30 k-points) on 4 vCPUs (Intel Xeon).", "r²SCAN+rVV10 single point with band energies, 4 runs (7 atoms, 36 k-points): from 7 s (bands at 173 k-points) to 19 s (bands at 320 k-points) on 16 vCPUs (Intel Xeon), summing to 51 s.", "BoltzTraP2, band interpolation and Boltzmann transport (7 atoms, 5 bands, 431 irreducible k-points): 5 s on 4 vCPUs (AMD EPYC).", "Together these used 15 vCPU-minutes."]}}